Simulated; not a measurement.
{"formula": "Al4CO4", "space_group": "Cmc2_1", "property": "a calculation that gave no result", "of": {"calculation": "a search for hops in a learned potential", "settings": {"ion": "O", "by": "interstitial"}}, "method": {"name": "a search for hops in a learned potential, for the crystal as relaxed in r²SCAN", "program": "UPET 0.3.1, and the DFT code"}, "notes": ["The remaining notes are on the crystal's structure and ground state.", "The gap in r²SCAN is typically 20 to 30% too narrow, by our tests."], "structure": {"cell": {"a": 5.737, "b": 8.538, "c": 9.095}, "sites": [["Al", "4a", 0, 0.0619, 0], ["Al", "4a", 0, 0.3986, 0.0804], ["Al", "8b", 0.2288, 0.3359, 0.7904], ["C", "4a", 0, 0.1952, 0.1747], ["O", "4a", 0, 0.1952, 0.8448], ["O", "4a", 0, 0.4419, 0.7008], ["O", "8b", 0.2449, 0.0652, 0.4661]], "relaxed_in": "r²SCAN", "starting_structure": "a measured one from the Crystallography Open Database"}, "ground_state": {"method": "r²SCAN", "program": "dft", "energy_above_hull_meV_per_atom": 0, "magnetic_order": "none"}, "notes_on_the_results": {"notes": ["No barrier is given for interstitial O, since the search in the learned potential failed to reach the saddle of a hop that may decide the barrier, and a second search, in PET-OMat, gave no sound path either. So DFT had no sound path to calculate. The search ran in the learned potential PET-MAD, in a supercell of 54 atoms that repeats every 8.5 Å, with the crystal's lattice held. The interstitial and its saddles were then relaxed again in a cell of 324 atoms (17.2 Å), whose energies are given. The potential has no notion of charge. The interstitial can rest in several forms. Form A is at (0.00, 0.07, 0.18), with 1 C at 1.68 Å and 1 Al at 1.75 Å. Form B, which is 0.57 eV higher, is at (0.50, 0.23, 0.83), with 1 C at 1.63 Å and 2 Al at 1.80 Å. Form C, which is 0.75 eV higher, is at (0.41, 0.18, 0.71), with 1 C at 1.61 Å and 2 Al at 1.72 to 1.82 Å. Energies are counted from the interstitial's lowest form. The interstitial's lowest hops are one from form B to form C, in which 2 atoms move together, by 2.88 and 2.64 Å, with its saddle at 0.95 eV (2.64 in the smaller cell); one from form B to form C, of 1.34 Å, at 1.04 eV; one from form C to form C, in which 2 atoms move together, by 3.31 and 2.59 Å, at 1.07 eV (2.90 in the smaller cell); one from form A to form A, in which 2 atoms move together, by 2.98 and 2.65 Å, at 1.10 eV (2.91 in the smaller cell); one from form A to form C, in which 2 atoms move together, by 3.31 and 2.65 Å, at 1.10 eV (2.91 in the smaller cell). Of 40 candidate hops, 17 were followed to a saddle, and 3 of those proved to be several hops in a row. As the potential relaxes them, without DFT, the hops that it followed to a saddle cross the crystal along a at 1.04 eV, which fails a check and may be far off. That figure doesn't count as a value. Halfway along, and roughly relaxed by the potential in the smaller cell, one hop whose saddle wasn't reached lies at 1.81 eV. The search broke down there, so that is no result. Every barrier, place, length and energy here, but the perfect crystal's, comes from structures that the learned potential relaxed and DFT didn't. Fixed settings of the search for hops, unless a run says otherwise: BFGS relaxes the defect's forms to 0.015 eV/Å or for 150 steps, whichever comes first. A band starts with 5 to 9 images between its ends, and has springs of 1 eV/Å² and the improved tangent. FIRE moves it to 0.3 eV/Å or for 25 steps, and then, with its top image climbing and looser limits for the others, to 0.04 eV/Å or for 80 steps. A band that passes a resting place is split there. A top image that hasn't settled is then moved on its own, by BFGS. A hop is given up if its ends relax to other places, if over 0.12 eV/Å is left on its top image, or if an atom jumps over 2.2 Å between images. In a larger cell BFGS relaxes each form and saddle to 0.01 eV/Å or for 110 steps, with a saddle kept from moving along its band. Any band still running 120 minutes into the search is stopped, and so is any relaxation at 180 minutes. Within one search, any second potential only recalculates the energies, with no atom moved, and its figures aren't given here."]}, "run_times": {"this_calculation": ["The learned potential PET-MAD, relaxations and nudged elastic bands for an interstitial's hops (55 atoms, at least 17 paths, minima and saddles relaxed again with 325 atoms): 2.0 h on 16 vCPUs (Intel Xeon).", "The learned potential PET-OMat, relaxations and nudged elastic bands for an interstitial's hops (55 atoms, at least 20 paths, minima and saddles relaxed again with 325 atoms): 90 min on 16 vCPUs (Intel Xeon).", "Together these used 57 vCPU-hours."]}}